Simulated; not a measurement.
{"series": "abstraction by a radical, as the reaction changes (crystal: 4H-SiC; face: (000-1) with bilayer steps; cover of the other sites: H; other atom's group: H; at a surface Si atom at a step's edge)", "what_changes": "the reaction", "about": "These values are gathered from the members' own records, and the series may have further members that aren't given here. A pair of members is compared in the methods that have both. The methods disagree on it if two put it in opposite orders, each by more than any stated margin, and it's otherwise too close to tell if one is within that margin. Signs are counted likewise. A percentage is null where the mean size is within the margin. Agreement between methods doesn't show that they're right.", "quantities": [{"quantity": "the barrier from the lowest earlier minimum on the surface to the saddle, in eV", "methods_and_checks": [{"for": ["H(g) + CH₃* → CH₂* + H₂(g)", "H(g) + CH₃* → CH₄(g)", "H(g) + Cl* → HCl(g)", "H(g) + F* → HF(g)", "H(g) + SiH₂Cl* → SiH₂* + HCl(g)", "H(g) + SiH₃* → SiH₂* + H₂(g)"], "about": "Plane-wave PAW DFT on slabs in the DFT code, with no zero-point terms. A learned potential proposed the structures, r²SCAN+rVV10 converged them, and any other method is a single point on those. This sort of step missed our check against measurements. Against 3 measured activation energies for an H atom to take hydrogen from silicon or diamond, with zero-point terms added and the lowest of our mechanisms for each, r²SCAN+rVV10 was off by 0.15 eV on average (131% of their mean size), and too low in each. Most of that error is diamond's, as silicon has almost no barrier. RPBE has no dispersion term, so can put a state that dispersion binds, as it does a large adsorbed molecule, far too high. The methods' agreement is therefore also counted without it. A value “on a cluster” is a hybrid's on the slab, corrected to the named method on a cluster that is cut from it, and so isn't independent of that hybrid's."}, {"for": ["H(g) + NH₂* → NH* + H₂(g)"], "about": "Plane-wave PAW DFT on slabs in the DFT code, with no zero-point terms. A learned potential proposed the structures, r²SCAN+rVV10 converged them, and any other method is a single point on those. This sort of step missed our check against measurements. Against 3 measured activation energies for an H atom to take hydrogen from silicon or diamond, with zero-point terms added and the lowest of our mechanisms for each, r²SCAN+rVV10 was off by 0.15 eV on average (131% of their mean size), and too low in each. Most of that error is diamond's, as silicon has almost no barrier. RPBE has no dispersion term, so can put a state that dispersion binds, as it does a large adsorbed molecule, far too high. The methods' agreement is therefore also counted without it."}], "members": [{"member": "H(g) + CH₃* → CH₂* + H₂(g)", "note": "Its own record lists a doubt.", "r²SCAN+rVV10": 0.17, "CCSD(T) on a cluster": 0.37, "HSE06-D3(BJ)": 0.28, "rev-vdW-DF2": 0.11, "RPBE": 0.13, "ωB97M-V": 0.35}, {"member": "H(g) + CH₃* → CH₄(g)", "note": "Its radical was aimed by rule.", "r²SCAN+rVV10": 0.79, "CCSD(T) on a cluster": 1.05, "HSE06-D3(BJ)": 0.89, "rev-vdW-DF2": 0.67, "RPBE": 0.61, "ωB97M-V": 1.04}, {"member": "H(g) + Cl* → HCl(g)", "r²SCAN+rVV10": 0.46, "CCSD(T) on a cluster": 0.75, "HSE06-D3(BJ)": 0.57, "rev-vdW-DF2": 0.29, "RPBE": 0.22, "ωB97M-V": 0.74}, {"member": "H(g) + F* → HF(g)", "note": "Its radical was aimed by rule.", "r²SCAN+rVV10": 1.56, "CCSD(T) on a cluster": 2.03, "HSE06-D3(BJ)": 1.63, "rev-vdW-DF2": 1.23, "RPBE": 1.21, "ωB97M-V": 1.76}, {"member": "H(g) + NH₂* → NH* + H₂(g)", "note": "No path was found."}, {"member": "H(g) + SiH₂Cl* → SiH₂* + HCl(g)", "r²SCAN+rVV10": 0.37, "CCSD(T) on a cluster": 0.72, "HSE06-D3(BJ)": 0.5, "rev-vdW-DF2": 0.23, "RPBE": 0.32, "ωB97M-V on a cluster": 0.71}, {"member": "H(g) + SiH₃* → SiH₂* + H₂(g)", "note": "A path with no barrier was found."}], "agreement": {"margin": 0.03, "all methods but CCSD(T) on a cluster and RPBE and ωB97M-V on a cluster": {"on_each_member's_sign": {"agree": 5, "disagree": 0}, "on_each_pair's_order": {"agree": 10, "disagree": 0}}, "all methods": {"on_each_member's_sign": {"agree": 5, "disagree": 0}, "on_each_pair's_order": {"agree": 9, "disagree": 1}}, "HSE06-D3(BJ) against r²SCAN+rVV10": {"on_each_member's_sign": {"agree": 5, "disagree": 0}, "on_each_pair's_order": {"agree": 10, "disagree": 0}, "mean_difference": 0.104, "mean_absolute_difference_as_percent_of_the_mean_size": 15.5, "mean_absolute_difference_in_changes_between_members_as_percent_of_their_mean_size": 4.1}, "rev-vdW-DF2 against r²SCAN+rVV10": {"on_each_member's_sign": {"agree": 5, "disagree": 0}, "on_each_pair's_order": {"agree": 10, "disagree": 0}, "mean_difference": -0.164, "mean_absolute_difference_as_percent_of_the_mean_size": 24.5, "mean_absolute_difference_in_changes_between_members_as_percent_of_their_mean_size": 18.4}, "ωB97M-V against r²SCAN+rVV10": {"on_each_member's_sign": {"agree": 4, "disagree": 0}, "on_each_pair's_order": {"agree": 6, "disagree": 0}, "mean_difference": 0.227, "mean_absolute_difference_as_percent_of_the_mean_size": 30.5, "mean_absolute_difference_in_changes_between_members_as_percent_of_their_mean_size": 7.8}, "CCSD(T) on a cluster against r²SCAN+rVV10": {"on_each_member's_sign": {"agree": 5, "disagree": 0}, "on_each_pair's_order": {"agree": 9, "disagree": 0, "too_close_to_tell": 1}, "mean_difference": 0.314, "mean_absolute_difference_as_percent_of_the_mean_size": 46.9, "mean_absolute_difference_in_changes_between_members_as_percent_of_their_mean_size": 19.7}, "RPBE against r²SCAN+rVV10": {"on_each_member's_sign": {"agree": 5, "disagree": 0}, "on_each_pair's_order": {"agree": 9, "disagree": 1}, "mean_difference": -0.172, "mean_absolute_difference_as_percent_of_the_mean_size": 25.7, "mean_absolute_difference_in_changes_between_members_as_percent_of_their_mean_size": 25.3}}}, {"quantity": "the largest rise on the whole way from the reactants to the products, any desorption included, in eV", "methods_and_checks": [{"for": ["H(g) + CH₃* → CH₂* + H₂(g)", "H(g) + CH₃* → CH₄(g)", "H(g) + Cl* → HCl(g)", "H(g) + F* → HF(g)", "H(g) + SiH₂Cl* → SiH₂* + HCl(g)", "H(g) + SiH₃* → SiH₂* + H₂(g)"], "about": "Plane-wave PAW DFT on slabs in the DFT code, with no zero-point terms. A learned potential proposed the structures, r²SCAN+rVV10 converged them, and any other method is a single point on those. This sort of step missed our check against measurements. Against 3 measured activation energies for an H atom to take hydrogen from silicon or diamond, with zero-point terms added and the lowest of our mechanisms for each, r²SCAN+rVV10 was off by 0.15 eV on average (131% of their mean size), and too low in each. Most of that error is diamond's, as silicon has almost no barrier. RPBE has no dispersion term, so can put a state that dispersion binds, as it does a large adsorbed molecule, far too high. The methods' agreement is therefore also counted without it. A value “on a cluster” is a hybrid's on the slab, corrected to the named method on a cluster that is cut from it, and so isn't independent of that hybrid's."}, {"for": ["H(g) + NH₂* → NH* + H₂(g)"], "about": "Plane-wave PAW DFT on slabs in the DFT code, with no zero-point terms. A learned potential proposed the structures, r²SCAN+rVV10 converged them, and any other method is a single point on those. This sort of step missed our check against measurements. Against 3 measured activation energies for an H atom to take hydrogen from silicon or diamond, with zero-point terms added and the lowest of our mechanisms for each, r²SCAN+rVV10 was off by 0.15 eV on average (131% of their mean size), and too low in each. Most of that error is diamond's, as silicon has almost no barrier. RPBE has no dispersion term, so can put a state that dispersion binds, as it does a large adsorbed molecule, far too high. The methods' agreement is therefore also counted without it."}], "members": [{"member": "H(g) + CH₃* → CH₂* + H₂(g)", "note": "Its own record lists a doubt.", "r²SCAN+rVV10": 0.17, "CCSD(T) on a cluster": 0.39, "HSE06-D3(BJ)": 0.28, "rev-vdW-DF2": 0.11, "RPBE": 0.21, "ωB97M-V": 0.39}, {"member": "H(g) + CH₃* → CH₄(g)", "note": "Its radical was aimed by rule.", "r²SCAN+rVV10": 0.79, "CCSD(T) on a cluster": 1.05, "HSE06-D3(BJ)": 0.89, "rev-vdW-DF2": 0.67, "RPBE": 0.69, "ωB97M-V": 1.07}, {"member": "H(g) + Cl* → HCl(g)", "r²SCAN+rVV10": 0.46, "CCSD(T) on a cluster": 0.75, "HSE06-D3(BJ)": 0.57, "rev-vdW-DF2": 0.29, "RPBE": 0.3, "ωB97M-V": 0.76}, {"member": "H(g) + F* → HF(g)", "note": "Its radical was aimed by rule.", "r²SCAN+rVV10": 1.56, "CCSD(T) on a cluster": 2.04, "HSE06-D3(BJ)": 1.63, "rev-vdW-DF2": 1.23, "RPBE": 1.29, "ωB97M-V": 1.79}, {"member": "H(g) + NH₂* → NH* + H₂(g)", "note": "No path was found."}, {"member": "H(g) + SiH₂Cl* → SiH₂* + HCl(g)", "r²SCAN+rVV10": 0.37, "CCSD(T) on a cluster": 0.72, "HSE06-D3(BJ)": 0.5, "rev-vdW-DF2": 0.23, "RPBE": 0.32, "ωB97M-V on a cluster": 0.71}, {"member": "H(g) + SiH₃* → SiH₂* + H₂(g)", "note": "No saddle was found.", "r²SCAN+rVV10": 0.04, "CCSD(T) on a cluster": 0.04, "HSE06-D3(BJ)": 0.06, "rev-vdW-DF2": 0.05, "RPBE": 0.0, "ωB97M-V": 0.04}], "agreement": {"margin": 0.03, "all methods but CCSD(T) on a cluster and RPBE and ωB97M-V on a cluster": {"on_each_member's_sign": {"agree": 6, "disagree": 0}, "on_each_pair's_order": {"agree": 15, "disagree": 0}}, "all methods": {"on_each_member's_sign": {"agree": 5, "disagree": 0, "too_close_to_tell": 1}, "on_each_pair's_order": {"agree": 14, "disagree": 0, "too_close_to_tell": 1}}, "HSE06-D3(BJ) against r²SCAN+rVV10": {"on_each_member's_sign": {"agree": 6, "disagree": 0}, "on_each_pair's_order": {"agree": 15, "disagree": 0}, "mean_difference": 0.09, "mean_absolute_difference_as_percent_of_the_mean_size": 15.9, "mean_absolute_difference_in_changes_between_members_as_percent_of_their_mean_size": 7.1}, "rev-vdW-DF2 against r²SCAN+rVV10": {"on_each_member's_sign": {"agree": 6, "disagree": 0}, "on_each_pair's_order": {"agree": 15, "disagree": 0}, "mean_difference": -0.135, "mean_absolute_difference_as_percent_of_the_mean_size": 24.5, "mean_absolute_difference_in_changes_between_members_as_percent_of_their_mean_size": 21.5}, "ωB97M-V against r²SCAN+rVV10": {"on_each_member's_sign": {"agree": 5, "disagree": 0}, "on_each_pair's_order": {"agree": 10, "disagree": 0}, "mean_difference": 0.206, "mean_absolute_difference_as_percent_of_the_mean_size": 34.1, "mean_absolute_difference_in_changes_between_members_as_percent_of_their_mean_size": 18.0}, "CCSD(T) on a cluster against r²SCAN+rVV10": {"on_each_member's_sign": {"agree": 6, "disagree": 0}, "on_each_pair's_order": {"agree": 14, "disagree": 0, "too_close_to_tell": 1}, "mean_difference": 0.267, "mean_absolute_difference_as_percent_of_the_mean_size": 47.2, "mean_absolute_difference_in_changes_between_members_as_percent_of_their_mean_size": 29.5}, "RPBE against r²SCAN+rVV10": {"on_each_member's_sign": {"agree": 5, "disagree": 0, "too_close_to_tell": 1}, "on_each_pair's_order": {"agree": 14, "disagree": 0, "too_close_to_tell": 1}, "mean_difference": -0.0967, "mean_absolute_difference_as_percent_of_the_mean_size": 19.5, "mean_absolute_difference_in_changes_between_members_as_percent_of_their_mean_size": 20.5}}}, {"quantity": "the saddle's energy from the gas, in eV", "methods_and_checks": [{"for": ["H(g) + CH₃* → CH₂* + H₂(g)", "H(g) + CH₃* → CH₄(g)", "H(g) + Cl* → HCl(g)", "H(g) + F* → HF(g)", "H(g) + SiH₂Cl* → SiH₂* + HCl(g)", "H(g) + SiH₃* → SiH₂* + H₂(g)"], "about": "Plane-wave PAW DFT on slabs in the DFT code, with no zero-point terms. A learned potential proposed the structures, r²SCAN+rVV10 converged them, and any other method is a single point on those. This sort of step missed our check against measurements. Against 3 measured activation energies for an H atom to take hydrogen from silicon or diamond, with zero-point terms added and the lowest of our mechanisms for each, r²SCAN+rVV10 was off by 0.15 eV on average (131% of their mean size), and too low in each. Most of that error is diamond's, as silicon has almost no barrier. RPBE has no dispersion term, so can put a state that dispersion binds, as it does a large adsorbed molecule, far too high. The methods' agreement is therefore also counted without it. A value “on a cluster” is a hybrid's on the slab, corrected to the named method on a cluster that is cut from it, and so isn't independent of that hybrid's."}, {"for": ["H(g) + NH₂* → NH* + H₂(g)"], "about": "Plane-wave PAW DFT on slabs in the DFT code, with no zero-point terms. A learned potential proposed the structures, r²SCAN+rVV10 converged them, and any other method is a single point on those. This sort of step missed our check against measurements. Against 3 measured activation energies for an H atom to take hydrogen from silicon or diamond, with zero-point terms added and the lowest of our mechanisms for each, r²SCAN+rVV10 was off by 0.15 eV on average (131% of their mean size), and too low in each. Most of that error is diamond's, as silicon has almost no barrier. RPBE has no dispersion term, so can put a state that dispersion binds, as it does a large adsorbed molecule, far too high. The methods' agreement is therefore also counted without it."}], "members": [{"member": "H(g) + CH₃* → CH₂* + H₂(g)", "note": "Its own record lists a doubt.", "r²SCAN+rVV10": 0.09, "CCSD(T) on a cluster": 0.39, "HSE06-D3(BJ)": 0.25, "rev-vdW-DF2": 0.02, "RPBE": 0.21, "ωB97M-V": 0.39}, {"member": "H(g) + CH₃* → CH₄(g)", "note": "Its radical was aimed by rule.", "r²SCAN+rVV10": 0.7, "CCSD(T) on a cluster": 1.05, "HSE06-D3(BJ)": 0.85, "rev-vdW-DF2": 0.57, "RPBE": 0.69, "ωB97M-V": 1.07}, {"member": "H(g) + Cl* → HCl(g)", "r²SCAN+rVV10": 0.36, "CCSD(T) on a cluster": 0.74, "HSE06-D3(BJ)": 0.52, "rev-vdW-DF2": 0.19, "RPBE": 0.3, "ωB97M-V": 0.76}, {"member": "H(g) + F* → HF(g)", "note": "Its radical was aimed by rule.", "r²SCAN+rVV10": 1.48, "CCSD(T) on a cluster": 2.04, "HSE06-D3(BJ)": 1.59, "rev-vdW-DF2": 1.14, "RPBE": 1.29, "ωB97M-V": 1.79}, {"member": "H(g) + NH₂* → NH* + H₂(g)", "note": "No path was found."}, {"member": "H(g) + SiH₂Cl* → SiH₂* + HCl(g)", "r²SCAN+rVV10": 0.35, "CCSD(T) on a cluster": 0.72, "HSE06-D3(BJ)": 0.5, "rev-vdW-DF2": 0.21, "RPBE": 0.34, "ωB97M-V on a cluster": 0.74}, {"member": "H(g) + SiH₃* → SiH₂* + H₂(g)", "note": "A path with no barrier was found."}], "agreement": {"margin": 0.03, "all methods but CCSD(T) on a cluster and RPBE and ωB97M-V on a cluster": {"on_each_member's_sign": {"agree": 4, "disagree": 0, "too_close_to_tell": 1}, "on_each_pair's_order": {"agree": 9, "disagree": 0, "too_close_to_tell": 1}}, "all methods": {"on_each_member's_sign": {"agree": 4, "disagree": 0, "too_close_to_tell": 1}, "on_each_pair's_order": {"agree": 9, "disagree": 0, "too_close_to_tell": 1}}, "HSE06-D3(BJ) against r²SCAN+rVV10": {"on_each_member's_sign": {"agree": 5, "disagree": 0}, "on_each_pair's_order": {"agree": 9, "disagree": 0, "too_close_to_tell": 1}, "mean_difference": 0.146, "mean_absolute_difference_as_percent_of_the_mean_size": 24.5, "mean_absolute_difference_in_changes_between_members_as_percent_of_their_mean_size": 3.5}, "rev-vdW-DF2 against r²SCAN+rVV10": {"on_each_member's_sign": {"agree": 4, "disagree": 0, "too_close_to_tell": 1}, "on_each_pair's_order": {"agree": 9, "disagree": 0, "too_close_to_tell": 1}, "mean_difference": -0.17, "mean_absolute_difference_as_percent_of_the_mean_size": 28.5, "mean_absolute_difference_in_changes_between_members_as_percent_of_their_mean_size": 18.5}, "ωB97M-V against r²SCAN+rVV10": {"on_each_member's_sign": {"agree": 4, "disagree": 0}, "on_each_pair's_order": {"agree": 6, "disagree": 0}, "mean_difference": 0.345, "mean_absolute_difference_as_percent_of_the_mean_size": 52.5, "mean_absolute_difference_in_changes_between_members_as_percent_of_their_mean_size": 8.0}, "CCSD(T) on a cluster against r²SCAN+rVV10": {"on_each_member's_sign": {"agree": 5, "disagree": 0}, "on_each_pair's_order": {"agree": 9, "disagree": 0, "too_close_to_tell": 1}, "mean_difference": 0.392, "mean_absolute_difference_as_percent_of_the_mean_size": 65.8, "mean_absolute_difference_in_changes_between_members_as_percent_of_their_mean_size": 17.6}, "RPBE against r²SCAN+rVV10": {"on_each_member's_sign": {"agree": 5, "disagree": 0}, "on_each_pair's_order": {"agree": 9, "disagree": 0, "too_close_to_tell": 1}, "mean_difference": -0.03, "mean_absolute_difference_as_percent_of_the_mean_size": 13.1, "mean_absolute_difference_in_changes_between_members_as_percent_of_their_mean_size": 21.4}}}, {"quantity": "the adsorption energy, in eV", "methods_and_checks": ["Plane-wave PAW DFT on slabs in the DFT code, with no zero-point terms. A learned potential proposed the structures, r²SCAN+rVV10 converged them, and any other method is a single point on those. This sort of step missed our check against measurements. Against 3 measured activation energies for an H atom to take hydrogen from silicon or diamond, with zero-point terms added and the lowest of our mechanisms for each, r²SCAN+rVV10 was off by 0.15 eV on average (131% of their mean size), and too low in each. Most of that error is diamond's, as silicon has almost no barrier. RPBE has no dispersion term, so can put a state that dispersion binds, as it does a large adsorbed molecule, far too high. The methods' agreement is therefore also counted without it. A value “on a cluster” is a hybrid's on the slab, corrected to the named method on a cluster that is cut from it, and so isn't independent of that hybrid's."], "members": [{"member": "H(g) + CH₃* → CH₂* + H₂(g)", "note": "Its own record lists a doubt.", "r²SCAN+rVV10": -0.08, "CCSD(T) on a cluster": 0.02, "HSE06-D3(BJ)": -0.03, "rev-vdW-DF2": -0.08, "RPBE": 0.09, "ωB97M-V": 0.04}, {"member": "H(g) + CH₃* → CH₄(g)", "note": "Its radical was aimed by rule.", "r²SCAN+rVV10": -0.1, "CCSD(T) on a cluster": -0.01, "HSE06-D3(BJ)": -0.05, "rev-vdW-DF2": -0.1, "RPBE": 0.08, "ωB97M-V": 0.02}, {"member": "H(g) + Cl* → HCl(g)", "r²SCAN+rVV10": -0.1, "CCSD(T) on a cluster": 0.0, "HSE06-D3(BJ)": -0.05, "rev-vdW-DF2": -0.1, "RPBE": 0.09, "ωB97M-V": 0.02}, {"member": "H(g) + F* → HF(g)", "note": "Its radical was aimed by rule.", "r²SCAN+rVV10": -0.08, "CCSD(T) on a cluster": 0.01, "HSE06-D3(BJ)": -0.04, "rev-vdW-DF2": -0.09, "RPBE": 0.08, "ωB97M-V": 0.03}, {"member": "H(g) + SiH₂Cl* → SiH₂* + HCl(g)", "r²SCAN+rVV10": -0.02, "CCSD(T) on a cluster": 0.0, "HSE06-D3(BJ)": 0.0, "rev-vdW-DF2": -0.03, "RPBE": 0.02, "ωB97M-V on a cluster": 0.03}], "agreement": {"margin": 0.03, "all methods but CCSD(T) on a cluster and RPBE and ωB97M-V on a cluster": {"on_each_member's_sign": {"agree": 0, "disagree": 1, "too_close_to_tell": 4}, "on_each_pair's_order": {"agree": 3, "disagree": 0, "too_close_to_tell": 7}}, "all methods": {"on_each_member's_sign": {"agree": 0, "disagree": 4, "too_close_to_tell": 1}, "on_each_pair's_order": {"agree": 0, "disagree": 4, "too_close_to_tell": 6}}, "HSE06-D3(BJ) against r²SCAN+rVV10": {"on_each_member's_sign": {"agree": 3, "disagree": 0, "too_close_to_tell": 2}, "on_each_pair's_order": {"agree": 3, "disagree": 0, "too_close_to_tell": 7}, "mean_difference": 0.042, "mean_absolute_difference_as_percent_of_the_mean_size": 55.3, "mean_absolute_difference_in_changes_between_members_as_percent_of_their_mean_size": 38.9}, "rev-vdW-DF2 against r²SCAN+rVV10": {"on_each_member's_sign": {"agree": 4, "disagree": 0, "too_close_to_tell": 1}, "on_each_pair's_order": {"agree": 4, "disagree": 0, "too_close_to_tell": 6}, "mean_difference": -0.004, "mean_absolute_difference_as_percent_of_the_mean_size": 5.3, "mean_absolute_difference_in_changes_between_members_as_percent_of_their_mean_size": 16.7}, "ωB97M-V against r²SCAN+rVV10": {"on_each_member's_sign": {"agree": 0, "disagree": 1, "too_close_to_tell": 3}, "on_each_pair's_order": {"agree": 0, "disagree": 0, "too_close_to_tell": 6}, "mean_difference": 0.118, "mean_absolute_difference_as_percent_of_the_mean_size": 130.6, "mean_absolute_difference_in_changes_between_members_as_percent_of_their_mean_size": null}, "CCSD(T) on a cluster against r²SCAN+rVV10": {"on_each_member's_sign": {"agree": 0, "disagree": 0, "too_close_to_tell": 5}, "on_each_pair's_order": {"agree": 0, "disagree": 0, "too_close_to_tell": 10}, "mean_difference": 0.08, "mean_absolute_difference_as_percent_of_the_mean_size": 105.3, "mean_absolute_difference_in_changes_between_members_as_percent_of_their_mean_size": 94.4}, "RPBE against r²SCAN+rVV10": {"on_each_member's_sign": {"agree": 0, "disagree": 4, "too_close_to_tell": 1}, "on_each_pair's_order": {"agree": 0, "disagree": 4, "too_close_to_tell": 6}, "mean_difference": 0.148, "mean_absolute_difference_as_percent_of_the_mean_size": 194.7, "mean_absolute_difference_in_changes_between_members_as_percent_of_their_mean_size": 177.8}}}, {"quantity": "the reaction energy, in eV", "methods_and_checks": [{"for": ["H(g) + CH₃* → CH₂* + H₂(g)", "H(g) + CH₃* → CH₄(g)", "H(g) + Cl* → HCl(g)", "H(g) + F* → HF(g)", "H(g) + SiH₂Cl* → SiH₂* + HCl(g)", "H(g) + SiH₃* → SiH₂* + H₂(g)"], "about": "Plane-wave PAW DFT on slabs in the DFT code, with no zero-point terms. A learned potential proposed the structures, r²SCAN+rVV10 converged them, and any other method is a single point on those. This sort of step missed our check against measurements. Against 3 measured activation energies for an H atom to take hydrogen from silicon or diamond, with zero-point terms added and the lowest of our mechanisms for each, r²SCAN+rVV10 was off by 0.15 eV on average (131% of their mean size), and too low in each. Most of that error is diamond's, as silicon has almost no barrier. RPBE has no dispersion term, so can put a state that dispersion binds, as it does a large adsorbed molecule, far too high. The methods' agreement is therefore also counted without it. A value “on a cluster” is a hybrid's on the slab, corrected to the named method on a cluster that is cut from it, and so isn't independent of that hybrid's."}, {"for": ["H(g) + NH₂* → NH* + H₂(g)"], "about": "Plane-wave PAW DFT on slabs in the DFT code, with no zero-point terms. A learned potential proposed the structures, r²SCAN+rVV10 converged them, and any other method is a single point on those. This sort of step missed our check against measurements. Against 3 measured activation energies for an H atom to take hydrogen from silicon or diamond, with zero-point terms added and the lowest of our mechanisms for each, r²SCAN+rVV10 was off by 0.15 eV on average (131% of their mean size), and too low in each. Most of that error is diamond's, as silicon has almost no barrier. RPBE has no dispersion term, so can put a state that dispersion binds, as it does a large adsorbed molecule, far too high. The methods' agreement is therefore also counted without it."}], "members": [{"member": "H(g) + CH₃* → CH₂* + H₂(g)", "note": "Its own record lists a doubt.", "r²SCAN+rVV10": -0.31, "CCSD(T) on a cluster": -0.19, "HSE06-D3(BJ)": -0.11, "rev-vdW-DF2": -0.32, "RPBE": -0.3, "ωB97M-V": -0.13}, {"member": "H(g) + CH₃* → CH₄(g)", "note": "Its radical was aimed by rule.", "r²SCAN+rVV10": -1.15, "CCSD(T) on a cluster": -0.98, "HSE06-D3(BJ)": -0.98, "rev-vdW-DF2": -1.24, "RPBE": -1.58, "ωB97M-V": -0.89}, {"member": "H(g) + Cl* → HCl(g)", "r²SCAN+rVV10": 0.24, "CCSD(T) on a cluster": 0.35, "HSE06-D3(BJ)": 0.39, "rev-vdW-DF2": 0.08, "RPBE": -0.23, "ωB97M-V": 0.46}, {"member": "H(g) + F* → HF(g)", "note": "Its radical was aimed by rule.", "r²SCAN+rVV10": 0.74, "CCSD(T) on a cluster": 0.8, "HSE06-D3(BJ)": 0.69, "rev-vdW-DF2": 0.5, "RPBE": 0.32, "ωB97M-V": 0.89}, {"member": "H(g) + NH₂* → NH* + H₂(g)", "note": "Its own record lists a doubt.", "r²SCAN+rVV10": 0.13, "HSE06-D3(BJ)": 0.34, "rev-vdW-DF2": 0.05, "RPBE": 0.03}, {"member": "H(g) + SiH₂Cl* → SiH₂* + HCl(g)", "r²SCAN+rVV10": 0.06, "CCSD(T) on a cluster": 0.1, "HSE06-D3(BJ)": 0.11, "rev-vdW-DF2": -0.04, "RPBE": -0.18, "ωB97M-V on a cluster": 0.18}, {"member": "H(g) + SiH₃* → SiH₂* + H₂(g)", "r²SCAN+rVV10": -0.87, "CCSD(T) on a cluster": -0.77, "HSE06-D3(BJ)": -0.78, "rev-vdW-DF2": -0.95, "RPBE": -0.91, "ωB97M-V": -0.71}], "agreement": {"margin": 0.03, "all methods but CCSD(T) on a cluster and RPBE and ωB97M-V on a cluster": {"on_each_member's_sign": {"agree": 6, "disagree": 1}, "on_each_pair's_order": {"agree": 20, "disagree": 0, "too_close_to_tell": 1}}, "all methods": {"on_each_member's_sign": {"agree": 4, "disagree": 2, "too_close_to_tell": 1}, "on_each_pair's_order": {"agree": 19, "disagree": 2}}, "HSE06-D3(BJ) against r²SCAN+rVV10": {"on_each_member's_sign": {"agree": 7, "disagree": 0}, "on_each_pair's_order": {"agree": 21, "disagree": 0}, "mean_difference": 0.117, "mean_absolute_difference_as_percent_of_the_mean_size": 26.3, "mean_absolute_difference_in_changes_between_members_as_percent_of_their_mean_size": 13.9}, "rev-vdW-DF2 against r²SCAN+rVV10": {"on_each_member's_sign": {"agree": 6, "disagree": 1}, "on_each_pair's_order": {"agree": 20, "disagree": 0, "too_close_to_tell": 1}, "mean_difference": -0.109, "mean_absolute_difference_as_percent_of_the_mean_size": 21.7, "mean_absolute_difference_in_changes_between_members_as_percent_of_their_mean_size": 10.4}, "ωB97M-V against r²SCAN+rVV10": {"on_each_member's_sign": {"agree": 5, "disagree": 0}, "on_each_pair's_order": {"agree": 10, "disagree": 0}, "mean_difference": 0.194, "mean_absolute_difference_as_percent_of_the_mean_size": 29.3, "mean_absolute_difference_in_changes_between_members_as_percent_of_their_mean_size": 5.7}, "RPBE against r²SCAN+rVV10": {"on_each_member's_sign": {"agree": 4, "disagree": 2, "too_close_to_tell": 1}, "on_each_pair's_order": {"agree": 19, "disagree": 2}, "mean_difference": -0.241, "mean_absolute_difference_as_percent_of_the_mean_size": 48.9, "mean_absolute_difference_in_changes_between_members_as_percent_of_their_mean_size": 30.5}, "CCSD(T) on a cluster against r²SCAN+rVV10": {"on_each_member's_sign": {"agree": 6, "disagree": 0}, "on_each_pair's_order": {"agree": 15, "disagree": 0}, "mean_difference": 0.1, "mean_absolute_difference_as_percent_of_the_mean_size": 17.8, "mean_absolute_difference_in_changes_between_members_as_percent_of_their_mean_size": 6.4}}}]}